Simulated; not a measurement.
{"formula": "Tl3TaSeS3", "space_group": "R3m", "property": "electric field gradients and quadrupole couplings", "method": {"name": "r²SCAN+rVV10", "program": "dft", "known_error": "In our tests on 74 crystals, 83 quadrupole couplings of various elements lay typically 10% from the measured ones, and within 25% four times in five, though small ones can be far off."}, "notes": ["The gradients are for atoms at rest. Vzz is the tensor's principal value of largest size. A coupling is the size of eQVzz/h, for the isotope's tabulated quadrupole moment Q (Stone, IAEA, INDC(NDS)-0833, 2021).", "Spin–orbit coupling is left out, which can move the gradients at and beside Tl and Ta. In our tests it moved some heavy elements' by next to nothing, and Bi's in Bi₂Se₃ by over half.", "We haven't compared a gradient at Tl with measurement, so the known error doesn't cover it.", "The remaining notes are on the crystal's structure and ground state.", "The gap in r²SCAN+rVV10 is typically 20 to 30% too narrow, by our tests.", "With spin–orbit coupling a gap in r²SCAN+rVV10 is usually too narrow, so it needn't be nearer the real one than the gap without."], "values": {"sites": {"Tl": {"Vzz_1e21_V_per_m2": -12.2, "asymmetry": 0.08}, "Ta": {"Vzz_1e21_V_per_m2": 1.14, "asymmetry": 0.0, "isotope": "181Ta", "quadrupole_coupling_size_MHz": 87.7, "highest_NQR_line_MHz": 18.8}, "Se": {"Vzz_1e21_V_per_m2": -2.64, "asymmetry": 0.0}, "S": {"Vzz_1e21_V_per_m2": -2.65, "asymmetry": 0.46, "Vzz_axis": "towards a neighbouring Ta", "isotope": "33S", "quadrupole_coupling_size_MHz": 4.44, "highest_NQR_line_MHz": 2.3}}}, "structure": {"cell": {"a": 10.676, "c": 6.968}, "sites": [["Tl", "9b", 0.1558, 0.8442, 0], ["Ta", "3a", 0, 0, 0.6367], ["Se", "3a", 0, 0, 0.2886], ["S", "9b", 0.2187, 0.7813, 0.4196]], "relaxed_in": "r²SCAN+rVV10", "starting_structure": "a calculated one from the Open Quantum Materials Database"}, "ground_state": {"method": "r²SCAN+rVV10", "program": "dft", "energy_above_hull_meV_per_atom": 0, "magnetic_order": "none"}, "notes_on_the_results": {"notes": ["By Löwdin's projections, S's p orbital along the axis of Vzz holds 1.50 electrons, and the two across it 1.52 each on average. These counts move charge from anions to cations, so they compare only between sites with like neighbours, and to about 0.03 electron. In our tests an imbalance of under 0.2 electron followed the gradient poorly."]}, "run_times": {"this_property": ["r²SCAN+rVV10 single point with electric field gradients (8 atoms, 6×6×6 k-mesh): 26 s on 4 vCPUs (Intel Xeon).", "r²SCAN+rVV10 single point (8 atoms, 6×6×6 k-mesh): 28 s on 4 vCPUs (Intel Xeon).", "Together these used 3.6 vCPU-minutes."]}}